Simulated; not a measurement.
{"formula": "Ca4ZnFe3Si8O24", "space_group": "P2", "property": "band gap", "method": {"name": "HSE06, without phonons or spin–orbit coupling", "program": "dft", "known_error": "In our tests on 44 magnetic insulators of 3d metals, HSE06 missed the measured gap, mostly an edge of absorption, by 0.7 eV on average, and was usually too wide."}, "notes": ["Whether the gap is direct is left open, since the calculated cell is nearly 2 copies of a smaller one, whose bands it folds together.", "Excitations within a partly filled d shell can absorb light far below this gap.", "The remaining notes are on the crystal's structure and ground state.", "r²SCAN+U can choose the wrong magnetic order, or give one to a crystal that really has none."], "caution": "The crystal's structure or ground state is in some doubt; see the notes after the results.", "structure": {"cell": {"a": 5.258, "b": 9.012, "c": 9.837, "beta": 104.99}, "sites": [["Ca", "1a", 0, 0, 0], ["Ca", "1b", 0, 0.4975, 0.5], ["Ca", "1c", 0.5, 0.5982, 0], ["Ca", "1d", 0.5, 0.0982, 0.5], ["Zn", "1a", 0, 0.3917, 0], ["Fe", "1b", 0, 0.8892, 0.5], ["Fe", "1c", 0.5, 0.2059, 0], ["Fe", "1d", 0.5, 0.7064, 0.5], ["Si", "2e", 0.0144, 0.7035, 0.2115], ["Si", "2e", 0.0182, 0.2064, 0.7127], ["Si", "2e", 0.4802, 0.3909, 0.2869], ["Si", "2e", 0.4855, 0.8892, 0.7884], ["O", "2e", 0.0729, 0.0522, 0.363], ["O", "2e", 0.0766, 0.5487, 0.8631], ["O", "2e", 0.0952, 0.706, 0.3802], ["O", "2e", 0.0971, 0.2095, 0.8813], ["O", "2e", 0.2425, 0.3185, 0.3505], ["O", "2e", 0.2472, 0.8153, 0.8505], ["O", "2e", 0.253, 0.7774, 0.1495], ["O", "2e", 0.2591, 0.2785, 0.6513], ["O", "2e", 0.3955, 0.3891, 0.1177], ["O", "2e", 0.4048, 0.889, 0.6197], ["O", "2e", 0.4253, 0.0434, 0.1359], ["O", "2e", 0.4268, 0.5447, 0.6375]], "relaxed_in": "r²SCAN+U (U = 2.5 eV on Fe)", "starting_structure": "a calculated one from the Materials Project"}, "values": {"band_gap_eV": 3.5, "gap_type": null, "least_direct_gap_eV": null, "sizes_of_the_largest_moments_within_atomic_spheres_μB": {"Fe": 3.49}}, "ground_state": {"method": "r²SCAN+U", "program": "dft", "energy_above_hull_meV_per_atom": 3, "band_gap_eV": 3.01, "magnetic_order": "ferrimagnetic", "kind_of_order_is_decided_in_this_method": false}, "notes_on_the_results": {"notes": ["The remaining notes are on the crystal's structure and ground state.", "The magnetic order is undecided, since the lowest states are too close to rank with confidence."]}, "run_times": {"this_property": ["HSE06 single point with band energies, 2 runs (40 atoms, 12 k-points, bands at 7 k-points, spin-polarised): 2.1 to 2.3 min each on 16 vCPUs (AMD EPYC).", "PBEsol+U single point, 2 runs (40 atoms, 6 k-points, spin-polarised): 16 to 22 s each on 4 vCPUs (AMD EPYC).", "PBEsol+U search for the lowest filling of the orbitals (40 atoms, 6 k-points, spin-polarised, light settings): 5.2 min on 4 vCPUs (AMD EPYC).", "Together these used 94 vCPU-minutes."]}}